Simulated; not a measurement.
{"property": "migration barrier of a dopant or an impurity", "host": "BAs", "host_structure": "zinc-blende", "guest": "Ni", "defect": "interstitial Ni", "charge": 0, "unpaired_electrons": 0, "choice_of_charge": "A rough first look in r²SCAN tried the charges +2, +1 and 0. This one was taken as the lowest of those over part of the gap. It needn't be the stable one at a given Fermi level.", "definition": "The highest point of the lowest path that was found on which the guest can travel without end in at least one direction, counted from the defect's lowest form (a form is a relaxed local minimum), at a fixed charge and spin. As for diffusion in equilibrium, the path needn't pass through that form, though a guest that starts there has to get out of it first. The guest may take a host atom's site while that atom stays beside it (within 3.3 Å for the lowest form, unless the path has a lower one, and about 4.7 Å on the way, or 0.3 Å more in the larger cell). It leaves out the energy to form the defect, and any trapping at others.", "method": "Plane-wave PAW DFT in our DFT code, on the host's r²SCAN lattice, with the supercell fixed and all atoms free. Forms were relaxed from many starts and joined by climbing-image elastic bands, in r²SCAN at 420 eV, in 64 sites with 2×2×2 k-points. The search then went on from its low forms and hops in 216 sites with one mean-value k-point. In all it took 36 relaxations and 9 bands in r²SCAN. r²SCAN's barrier is from single points on the deciding structures, at 520 eV with 2×2×2 k-points. HSE06's adds to each of those the change from r²SCAN to HSE06 in the 64-site cell, where both relaxed the forms and the bands. HSE06 had no search of its own. The barrier has no spin polarisation. Single points at 420 eV, with the searches' k-points, then tested the lowest form and the highest saddle against r²SCAN's triplet and, if that lay under 2.5 eV above, against a start with opposite spins. Warnings about magnetism can come from those. There is no zero-point, thermal, spin–orbit or added dispersion term.", "known_errors": "Against measured barriers of interstitials, r²SCAN missed 13 in covalent semiconductors, mostly silicon, by 0.11 eV on average (at worst 0.75 too low); 5 of H, Li and He in TiO₂, SnO₂ and In₂O₃ by 0.42 eV on average (at worst 1.15 too low); and 10 loosely measured ones, most in nitrides, by 0.43 eV on average (at worst 1.15 too low). HSE06 did about as well. None was of a halogen or in HfO₂, ZrO₂ or Al₂O₃, and a measured barrier can include trapping or be along a harder direction. The search can miss a lower form or path. A second one, with other random starts and twice the effort, moved 3 of 97 barriers by over 0.1 eV. VASP, on the same structures, came within 0.02 eV of 18 r²SCAN barriers of closed-shell defects in hosts with a gap, on average, and 0.11 at worst.", "migration_barrier_eV": {"r2SCAN": 1.08, "HSE06": 1.09}, "r2SCAN_barrier_is_for_travel": "in all three dimensions", "directions": {"about": "These are r²SCAN's as relaxed, and those by extent count from form A. Directions and planes are in the conventional cell, and stand for their equivalents, which together may span more dimensions than one path does. All but the lowest had a lighter search, and so are upper bounds.", "r2SCAN_barriers_by_extent_of_travel_eV": {"in all three dimensions": 1.08}}, "path": {"about": "Structures and energies here are r²SCAN's as relaxed, before the final single points, and energies count from form A. A letter stands for all of a form's copies by symmetry, and a hop may be taken either way. Up to five of the lowest forms are listed, with those on the path. Other atoms than those named may lie well off their sites.", "forms": {"A": {"r2SCAN_energy_eV": 0.0, "is": "Ni between the sites. Nearest to the guest are 4 B at 2.10 to 2.13 Å and 6 As at 2.44 to 2.48 Å."}}, "hops": [{"hop": 1, "between": ["A", "A"], "largest_moves": "Ni by 3.4 Å", "r2SCAN_energies_along_it_eV": [0.0, 0.05, 0.57, 0.96, 1.08, 0.99, 0.58, 0.07, 0.0], "is_the_highest": true}], "a_sequence_of_hops_that_repeats": [1], "at_the_highest_saddle": "Nearest to the guest are 4 As at 2.20 to 2.25 Å and 6 B at 2.36 to 2.45 Å."}, "r2SCAN_as_relaxed_by_sites_in_the_supercell_eV": {"64": 1.09, "216": 1.08, "64, for the larger cell's form and saddle": 1.09}, "structures": {"about": "The cells are the host's r²SCAN ones. The atoms are those within 4.5 Å of the guest, in Å from it, as r²SCAN relaxed them. The saddle needn't lie beside the lowest form.", "space_group": "F-43m (216)", "conventional_cell_ang": [[4.784, 0.0, 0.0], [0.0, 4.784, 0.0], [0.0, 0.0, 4.784]], "supercell_ang": [[0.0, -14.351, 0.0], [-14.351, 0.0, 0.0], [0.0, 0.0, -14.351]], "lowest_form": ["Ni 0.00 0.00 0.00", "B -1.22 1.20 -1.22", "B 1.23 1.20 1.23", "B -1.22 -1.25 1.22", "B 1.22 -1.25 -1.22", "As 0.00 2.44 0.00", "As -2.46 -0.02 0.00", "As 0.00 -0.02 -2.46", "As 0.00 -0.02 2.46", "As 2.46 -0.02 0.00", "As 0.00 -2.48 0.00", "B -1.21 3.58 1.21", "B 1.21 3.58 -1.21", "B -3.60 1.19 1.21", "B 1.21 1.19 -3.60", "B -1.21 1.19 3.61", "B 3.61 1.19 -1.21", "B -3.60 -1.23 -1.21", "B -1.21 -1.23 -3.61", "B 1.21 -1.23 3.61", "B 3.61 -1.23 1.21", "B -1.21 -3.63 -1.21", "B 1.21 -3.63 1.21", "As -2.39 2.37 2.40", "As 2.40 2.37 -2.39", "As -2.40 2.38 -2.40", "As 2.40 2.38 2.40", "As -2.39 -2.42 -2.39", "As 2.40 -2.42 2.40", "As -2.40 -2.42 2.40", "As 2.40 -2.42 -2.40"], "highest_saddle": ["Ni 0.00 0.00 0.00", "As -1.24 1.24 1.33", "As -1.24 -1.33 -1.24", "As 1.33 1.24 -1.24", "As 1.30 -1.30 1.30", "B -2.36 -0.04 0.04", "B 0.04 2.36 0.04", "B 0.04 -0.04 -2.36", "B 0.04 -0.03 2.45", "B 0.04 -2.45 0.03", "B 2.45 -0.03 0.03", "As -3.54 1.15 -1.15", "As -1.15 3.55 -1.15", "As -1.15 1.15 -3.55", "As -3.55 -1.24 1.24", "As 1.24 3.55 1.24", "As 1.24 -1.24 -3.55", "As -1.16 -1.24 3.63", "As -1.16 -3.63 1.24", "As 1.24 1.16 3.63", "As 1.24 -3.63 -1.16", "As 3.63 1.16 1.24", "As 3.63 -1.24 -1.16", "B -2.35 2.35 -2.35", "B -2.35 -2.43 2.43", "B 2.43 2.35 2.43", "B 2.43 -2.43 -2.35", "B -2.41 2.41 2.49", "B -2.41 -2.49 -2.41", "B 2.49 2.41 -2.41", "B 2.48 -2.48 2.48"]}, "warnings_in_any_run_including_those_set_aside": {"cutoff_below_recommended": "The cutoff of 420 eV is below the recommended 500 eV.", "barrier_in_doubt": "Irregular forces or failed SCFs left it unclear whether the highest-energy image is a first-order saddle point.", "lost_moment": "An atom or the cell lost its initial magnetic moment."}, "run_times": ["a first look at one charge, with several r²SCAN relaxations side by side, in our DFT code (65 atoms): 521 s on 16 vCPUs (AMD EPYC).", "a stretch of the search, which is many r²SCAN relaxations and elastic bands, in our DFT code, 2 runs (65 to 217 atoms): 1,720 to 2,259 s each on 16 vCPUs (AMD EPYC).", "r²SCAN single point, in our DFT code, 2 runs (65 atoms): 36 to 64 s each on 16 vCPUs (AMD EPYC).", "r²SCAN single point, at the higher cutoff and on the finer mesh, in our DFT code, 2 runs (217 atoms): 228 to 251 s each on 16 vCPUs (AMD EPYC).", "relaxations in r²SCAN and then in HSE06, in our DFT code (65 atoms): 133 s on 16 vCPUs (AMD EPYC).", "elastic bands in r²SCAN and then in HSE06, with their ends' relaxations, in our DFT code (65 atoms): 790 s on 16 vCPUs (AMD EPYC).", "HSE06 single point, in our DFT code (65 atoms): 120 s on 16 vCPUs (AMD EPYC).", "r²SCAN single points that test a closed shell against spin-polarised states, in our DFT code (217 atoms): 654 s on 16 vCPUs (AMD EPYC).", "r²SCAN and HSE06 single points that test a closed shell against spin-polarised states, in our DFT code, 2 runs (65 atoms): 645 to 746 s each on 16 vCPUs (AMD EPYC)."]}